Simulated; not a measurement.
{"formula": "C20H22F6S2Sb", "space_group": "P-1", "property": "Mössbauer parameters", "of": {"nucleus": "121Sb"}, "method": {"name": "r²SCAN+rVV10", "program": "dft", "known_error": "In our tests its isomer shifts missed 16 measured ones by 0.5 mm/s on average, and its quadrupole couplings missed 83 measured ones of various elements, three of them Sb's, by 10% in the median."}, "notes": ["The parameters are for atoms at rest. Velocities are for the γ ray of 37.13 keV. The coupling is eQVzz, for the ground level's tabulated quadrupole moment Q of −543 mb (Stone, IAEA, INDC(NDS)-0833, 2021).", "The hyperfine field rests on the calculated magnetic order, leaves out its orbital and dipolar parts, and isn't given as a value. At Sb in Pd₂MnSb it was 15% too large (Phys. Rev. C 13, OSTI 7362589).", "The isomer shift is against InSb, from the density at the nucleus by a straight line that is fitted to the measured shifts of 16 sites. In our tests that line put InSb itself at +0.47 mm/s, and not at zero. How well it ranks similar crystals hasn't been tested.", "Spin–orbit coupling is left out, which can move the gradients at and beside Sb. In our tests it moved some heavy elements' by next to nothing, and Bi's in Bi₂Se₃ by over half.", "The gradients are those of the magnetic state, whose order, uneven filling of the orbitals or slight distortion can give a site a gradient or an asymmetry that the structure's symmetry forbids.", "Where the asymmetry is near 1, the signs and Vzz's axis say little.", "The remaining notes are on the crystal's structure and ground state.", "r²SCAN+rVV10 can choose the wrong magnetic order, or give one to a crystal that really has none."], "caution": "The crystal's structure or ground state is in some doubt; see the notes after the results.", "structure": {"cell": {"a": 7.299, "b": 8.356, "c": 9.589, "alpha": 100.79, "beta": 112.06, "gamma": 106.64}, "sites": [["C", "2i", 0.0779, 0.4684, 0.5368], ["C", "2i", 0.1125, 0.3224, 0.4685], ["C", "2i", 0.2876, 0.3033, 0.5758], ["C", "2i", 0.2603, 0.5703, 0.2268], ["C", "2i", 0.3922, 0.1753, 0.5655], ["C", "2i", 0.3903, 0.4342, 0.7268], ["C", "2i", 0.3936, 0.0905, 0.6955], ["C", "2i", 0.373, 0.715, 0.3926], ["C", "2i", 0.4185, 0.5774, 0.1539], ["C", "2i", 0.5065, 0.2358, 0.8611], ["Sb", "1a", 0, 0, 0], ["H", "2i", 0.0136, 0.2391, 0.3448], ["H", "2i", 0.125, 0.5912, 0.1445], ["H", "2i", 0.199, 0.4386, 0.2345], ["H", "2i", 0.2289, 0.0119, 0.6679], ["H", "2i", 0.3095, 0.0764, 0.4467], ["H", "2i", 0.288, 0.8033, 0.3939], ["H", "2i", 0.3405, 0.4726, 0.0389], ["H", "2i", 0.3518, 0.7793, 0.059], ["H", "2i", 0.3739, 0.6564, 0.4853], ["H", "2i", 0.3982, 0.2253, 0.9155], ["H", "2i", 0.4764, 0.0002, 0.6951], ["S", "2i", 0.2687, 0.5787, 0.7369], ["F", "2i", 0.0104, 0.1738, 0.8978], ["F", "2i", 0.1548, 0.9135, 0.9059], ["F", "2i", 0.2608, 0.1586, 0.1801]], "relaxed_in": "r²SCAN+rVV10", "starting_structure": "a measured one from the Crystallography Open Database"}, "values": {"sites": {"Sb": {"isomer_shift_mm_per_s": 9.89, "quadrupole_coupling_mm_per_s": -0.42, "Vzz_1e21_V_per_m2": 0.95, "asymmetry": 0.86, "Vzz_axis": "at 19° to its shortest bond (to F)", "contact_hyperfine_field_T": null}}}, "ground_state": {"method": "r²SCAN+rVV10", "program": "dft", "energy_above_hull_meV_per_atom": 110, "magnetic_order": "ferromagnetic", "kind_of_order_is_decided_in_this_method": false}, "notes_on_the_results": {"notes": ["At Sb the calculation gives a contact hyperfine field of −0.1 T, counted as positive along the crystal's net spin moment.", "By Löwdin's projections, Sb's valence shell holds 0.88 s and 1.47 p electrons, of which the p orbital along the axis of Vzz holds 0.49 electrons, and the two across it 0.49 each on average. These counts move charge from anions to cations, so they compare only between sites with like neighbours, and to about 0.03 electron. In our tests an imbalance of under 0.2 electron followed the gradient poorly. In a few test crystals an s electron was worth about −19 mm/s of shift, and a p electron +1.", "The remaining notes are on the crystal's structure and ground state.", "The magnetic order is undecided, since no order with opposed spins was tried.", "Where a spin is spread over several atoms, as here, the gap in r²SCAN+rVV10 was typically about half of HSE06's in our tests."]}, "run_times": {"this_property": ["r²SCAN+rVV10 single point with electric field gradients (51 atoms, 80 k-points, spin-polarised): 76 s on 16 vCPUs (AMD EPYC).", "r²SCAN+rVV10 single point (51 atoms, 80 k-points, spin-polarised): 84 s on 16 vCPUs (AMD EPYC).", "Together these used 43 vCPU-minutes."]}}